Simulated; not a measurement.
{"formula": "CoCl2", "space_group": "R-3m", "property": "relaxed structure and ground state", "method": {"name": "vdW-DF-cx", "program": "VASP 6.6.1", "in_general": "The crystal is relaxed with density functional theory in VASP, a plane-wave PAW code, using vdW-DF-cx, a nonlocal van der Waals functional, with spin. DFT starts from a learned potential's guess (PET-MAD or PET-OMat) where that lies near the starting structure, and from the starting structure too where the guess goes far. A few collinear magnetic orders are tried wherever a moment survives, and the relaxation keeps the starting symmetry unless such an order lowers it. All this is at 0 K, for perfectly ordered crystals, without zero-point energy, spin–orbit coupling or a Hubbard U. VASP gives the energies, forces and stresses, and our own optimiser moves the atoms and the cell, with the stress corrected for the finite cutoff.", "caveats": ["This functional's exchange is a GGA's, which makes a magnetic insulator's gap far too narrow, or closes it. In our test rev-vdW-DF2 gave NiCl₂ 1.0 eV, where HSE06 gave 4.2.", "The ground state's runs didn't search the filling of the open d or f shell, so a state of lower energy, perhaps with a gap, may have been missed."]}, "notes": ["This functional's exchange is a GGA's, which makes a magnetic insulator's gap far too narrow, or closes it. In our test rev-vdW-DF2 gave NiCl₂ 1.0 eV, where HSE06 gave 4.2."], "caution": "Some of these results are doubtful; see the notes after them.", "structure": {"cell": {"a": 3.454, "c": 17.315}, "sites": [["Co", "3a", 0, 0, 0], ["Cl", "6c", 0, 0, 0.2558]], "relaxed_in": "vdW-DF-cx", "starting_structure": "a measured one from the Crystallography Open Database", "before_relaxation": {"space_group": "R-3m", "cell": {"a": 3.543, "c": 17.431}, "sites": [["Co", "3a", 0, 0, 0], ["Cl", "6c", 0, 0, 0.25]]}}, "values": {"volume_Å3_per_atom": 19.88, "density_g_per_cm3": 3.62, "formation_energy_eV_per_atom": -0.676, "band_gap_eV": 0.07, "least_direct_gap_eV": 0.09, "magnetic_order": "antiferromagnetic", "net_spin_moment_μB_per_formula_unit": 0.0, "largest_atomic_spin_moment_μB": 2.47}, "measured": ["Measured at an unlisted temperature: a = 3.543 Å and c = 17.431 Å (Zeitschrift für Kristallographie 88, 136, 1934; COD 1011293). Cells that old were often given in kX units, and so may be 0.2% too short. The relaxed volume is 5.6% smaller. In the measured cell, the relaxed fractional coordinates put every atom within 0.11 Å of its measured place."], "notes_on_the_results": {"notes": ["Relaxed CoCl₂: space group R-3m, 3 atoms in the primitive cell, 19.88 Å³ per atom, 3.62 g/cm³", "Neighbours: Co has 6 Cl at 2.40 Å [CoCl₆ octahedron]. Cl has 3 Co at 2.40 Å. The shortest Co–Co distance is 3.45 Å.", "The strongest bonds, judged by their lengths, form layers, and the shortest contact between those is Cl–Cl at 3.68 Å.", "DFT ends in this structure both from the starting structure and from a learned potential's guess.", "Formation energy: −0.676 eV per atom, from ferromagnetic hcp Co (space group P6_3/mmc) and Cl₂ molecules.", "Magnetism: undecided, since the lowest states are too close to rank with confidence. One has a net moment of 3.0 μB per formula unit, and the results here are for another, which is antiferromagnetic, with no net moment. Spins are parallel out to 5.98 Å, and opposed in all of the Co–Co pairs at 6.11 Å and in none at 6.91 Å. The spins form alternating (001) layers, 5.8 Å apart. The moments within atomic spheres, whose radii are about 0.4 of each atom's shortest bond and so grow with it, are Co ±2.47, Cl ±0.19 μB.", "This is the lowest state found from ten collinear starts. On the structure relaxed from parallel spins, rougher runs with fewer k-points give the states these energies in meV per Co, by the share of Co–Co pairs that are opposed: this order (none at 3.46 Å and all at 6.15 Å), −4.9; none at 3.46 Å and half at 6.15 Å, −2.5; parallel, 0; 1/3 at 3.46 Å and 2/3 at 6.15 Å, +9.0. With each relaxed and with the full k-points, this state lies 5.0 meV per Co below parallel spins. The list leaves out further states, from +9.7 up.", "The Co ions lie on a symmetry axis with their d level partly filled, and no run started from a Jahn–Teller distortion that alternates from ion to ion. So vdW-DF-cx could have missed a gap that needs such a distortion, or an order of the orbitals or charges.", "Band gap (vdW-DF-cx): 0.07 eV, indirect. The least direct gap is 0.09 eV. That is in the zone of the magnetic cell, which is twice as large as the crystal's primitive cell and folds its bands."]}, "run_times": {"this_calculation": ["VASP, vdW-DF-cx single point, 17 runs: from 18 s (3 atoms, 256 k-points, light settings) to 9.8 min (12 atoms, 64 k-points, spin-polarised, light settings) on 16 vCPUs, summing to 29 min.", "The learned potential PET-OMat, finite-difference Hessian to precondition DFT's relaxation, 7 runs: from 6 s to 9 s (both of those: 3 atoms) on 4 vCPUs (AMD EPYC), summing to 54 s.", "VASP, vdW-DF-cx relaxation, 7 runs (spin-polarised): from 1.9 min (3 atoms, 108 k-points, 5 steps) to 19 min (3 atoms, 2,048 k-points, 7 steps) on 16 vCPUs, summing to 48 min.", "VASP, vdW-DF-cx single point with band energies (6 atoms, 1,024 k-points, bands at 175 k-points, spin-polarised): 3.8 min on 16 vCPUs (AMD EPYC).", "Together these used 22 vCPU-hours."]}}